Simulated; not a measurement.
{"formula": "SrCoO3", "space_group": "C2/c", "property": "lattice thermal conductivity", "of": {"temperature_K": 300}, "method": {"name": "harmonic phonons by finite displacements in r²SCAN+U", "program": "Our DFT code for the forces and phonopy 4.13 for the interpolation, with our own scripts for the force constants and sums", "known_error": "In our tests of r²SCAN, 11 of 136 crystals with a measured structure had an imaginary mode, and in 7 crystals whose lowest mode was at 20i to 73i cm⁻¹, VASP's lay within 9 cm⁻¹ of it."}, "notes": ["Wavevectors q are in the reciprocal axes of the conventional cell. After ≡ comes the shortest equivalent one.", "The remaining notes are on the crystal's structure and ground state.", "In our tests on oxides, the gap in r²SCAN with a U missed measured ones by 0.5 eV on average, and was about as often too wide as too narrow.", "r²SCAN+U can choose the wrong magnetic order, or give one to a crystal that really has none."], "structure": {"cell": {"a": 5.441, "b": 9.309, "c": 4.824, "beta": 98.29}, "sites": [["Sr", "4e", 0, 0.3333, 0.25], ["Co", "4a", 0, 0, 0], ["O", "4e", 0, 0.8463, 0.25], ["O", "8f", 0.2304, 0.0764, 0.3001]], "relaxed_in": "r²SCAN+U (U = 2.3 eV on Co)", "starting_structure": "a calculated one from the Alexandria database"}, "values": {"conductivity_W_per_m_K": null}, "ground_state": {"method": "r²SCAN+U", "program": "our DFT code", "energy_above_hull_meV_per_atom": 7, "magnetic_order": "antiferromagnetic"}, "notes_on_the_results": {"notes": ["No conductivity was calculated, since the Boltzmann equation needs every phonon to be real.", "There are imaginary modes at 1 of the 6 wavevectors that were calculated. The lowest calculated mode is 37i cm⁻¹ at the zone-boundary point q = (1, 0, 0) ≡ (0, 1, 0). It has 39% of its kinetic energy on Co, 36% on O and 25% on Sr, and moves the atoms mostly along c. O moves furthest. So the crystal would distort at 0 K, unless zero-point motion prevents it. Heat can make such a structure stable, which harmonic phonons can't show."]}, "run_times": {"this_property": ["Our DFT code, r²SCAN+U single point, 80 runs (spin-polarised): from 15 s (20 atoms, 120 k-points) to 2.5 min (40 atoms, 60 k-points) on 16 vCPUs, summing to 88 min.", "Our DFT code, PBEsol+U single point, 4 runs (20 atoms, spin-polarised): from 8 s (20 k-points, light settings) to 52 s (40 k-points) on 4 vCPUs (Intel Xeon), summing to 1.9 min.", "Our DFT code, PBEsol+U single point (20 atoms, 168 k-points, spin-polarised): 11 s on 16 vCPUs (AMD EPYC).", "Our DFT code, PBEsol+U search for the lowest filling of the orbitals, 2 runs (20 atoms, 12 k-points, spin-polarised, light settings): 5 s to 3.0 min each on 4 vCPUs.", "Our DFT code, PBEsol+U relaxation (20 atoms, 40 k-points, spin-polarised, 6 steps): 13 s on 16 vCPUs (Intel Xeon).", "Our DFT code, PBEsol+U single point with band energies, 3 runs (20 atoms, 168 k-points, spin-polarised): from 14 s (bands at 10 k-points) to 40 s (bands at 111 k-points) on 16 vCPUs (Intel Xeon), summing to 86 s.", "Our DFT code, PBEsol+U DFPT permittivity and Born charges with their ground state (20 atoms, 108 k-points, further k-points of its own for the field's response, spin-polarised): 1.7 min on 16 vCPUs (AMD EPYC).", "phonopy, phonon spectrum and thermal properties from given force constants (10 atoms): 3 s on 4 vCPUs (AMD EPYC).", "phonopy, phonon density of states from given force constants (10 atoms): 2 s on 4 vCPUs (AMD EPYC).", "Together these used 25 vCPU-hours."]}}